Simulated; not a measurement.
{"series": "Reduction of M(III) with only water's ligands, at a net charge of +2, to M(II), with a proton for each electron", "what_changes": "the element M", "about": "These values are gathered from the members' own records, and the series may have further members that aren't given here. A pair of members is compared in the methods that have both. The methods disagree on it if two put it in opposite orders, each by more than any stated margin, and it's otherwise too close to tell if one is within that margin. Signs are counted likewise. A percentage is null where the mean size is within the margin. Agreement between methods doesn't show that they're right.", "quantities": [{"quantity": "standard potential against the hydrogen electrode, in V, with 12 outer waters", "methods_and_checks": ["Single points in def2-TZVPD and SMD water, with any CCSD(T) in a local approximation (DLPNO) and near its basis limit, on B3LYP-D4's structures and vibrations of the lowest forms that a learned potential proposed, at 25 °C. Any CCSD(T) has ωB97M-V's outer waters. All methods share their arrangements, which scatter by about 6 kJ/mol a solute, so small differences between members may be chance. Against 76 potentials that were measured, or follow from measured constants, ωB97M-V's values with 12 outer waters were 0.20 V off on average (34% of their mean size), with a mean error of +0.12. The other methods' average misses were: PBE0-D3(BJ) 0.19, r²SCAN-D4 0.31, CCSD(T) 0.08 (on 12). Between like-charged cases that differ only in the ion or the ligand, the 104 changes were off by 35% of their measured mean size, and 96% of the 83 of 0.2 V or more had the right sign. Within one oxidation state, the 46 changes were off by 14% of their measured mean size, and 100% of the 35 of 0.2 V or more had the right sign. The check of ωB97M-V, whose marks were 0.3 V, 50% and 85%, was passed."], "members": [{"member": "V", "note": "[V(OH)(H₂O)₅]²⁺ + H⁺ + e⁻ ⇌ [V(H₂O)₆]²⁺.", "ωB97M-V": 0.03, "PBE0-D3(BJ)": -0.04, "r²SCAN-D4": -0.35}, {"member": "Cr", "note": "[Cr(OH)(H₂O)₅]²⁺ + H⁺ + e⁻ ⇌ [Cr(H₂O)₆]²⁺.", "ωB97M-V": -0.26, "PBE0-D3(BJ)": -0.28, "r²SCAN-D4": -0.88}, {"member": "Mn", "note": "[Mn(OH)(H₂O)₅]²⁺ + H⁺ + e⁻ ⇌ [Mn(H₂O)₆]²⁺. Its record lists a doubt.", "ωB97M-V": 1.49, "PBE0-D3(BJ)": 1.36, "r²SCAN-D4": 0.76}, {"member": "Fe", "note": "[Fe(OH)(H₂O)₅]²⁺ + H⁺ + e⁻ ⇌ [Fe(H₂O)₆]²⁺.", "ωB97M-V": 1.13, "PBE0-D3(BJ)": 0.94, "r²SCAN-D4": 0.34}, {"member": "Co", "note": "[Co(OH)(H₂O)₅]²⁺ + H⁺ + e⁻ ⇌ [Co(H₂O)₆]²⁺.", "ωB97M-V": 1.92, "PBE0-D3(BJ)": 2.06, "r²SCAN-D4": 1.07}, {"member": "Ni", "note": "[Ni(OH)(H₂O)₅]²⁺ + H⁺ + e⁻ ⇌ [Ni(H₂O)₆]²⁺. For a cluster of [Ni(OH)(H₂O)₅]²⁺: Its OH has a spin population of 1.0 in ωB97M-V, and so is largely a radical. The centre's oxidation state is only formal. Its record lists a doubt.", "ωB97M-V": 2.68, "PBE0-D3(BJ)": 2.58, "r²SCAN-D4": 2.19}, {"member": "Ru", "note": "[Ru(OH)(H₂O)₅]²⁺ + H⁺ + e⁻ ⇌ [Ru(H₂O)₆]²⁺. Its record lists a doubt.", "ωB97M-V": 0.29, "PBE0-D3(BJ)": 0.06, "r²SCAN-D4": -0.36}], "agreement": {"margin": 0.05, "all methods": {"on_each_member's_sign": {"agree": 5, "disagree": 1, "too_close_to_tell": 1}, "on_each_pair's_order": {"agree": 20, "disagree": 0, "too_close_to_tell": 1}}, "PBE0-D3(BJ) against ωB97M-V": {"on_each_member's_sign": {"agree": 6, "disagree": 0, "too_close_to_tell": 1}, "on_each_pair's_order": {"agree": 21, "disagree": 0}, "mean_difference": -0.0857, "mean_absolute_difference_as_percent_of_the_mean_size": 11.3, "mean_absolute_difference_in_changes_between_members_as_percent_of_their_mean_size": 10.9}, "r²SCAN-D4 against ωB97M-V": {"on_each_member's_sign": {"agree": 5, "disagree": 1, "too_close_to_tell": 1}, "on_each_pair's_order": {"agree": 20, "disagree": 0, "too_close_to_tell": 1}, "mean_difference": -0.644, "mean_absolute_difference_as_percent_of_the_mean_size": 57.8, "mean_absolute_difference_in_changes_between_members_as_percent_of_their_mean_size": 15.4}}}, {"quantity": "standard potential against the hydrogen electrode, in V, with no outer waters", "methods_and_checks": ["Single points in def2-TZVPD and SMD water, with any CCSD(T) in a local approximation (DLPNO) and near its basis limit, on B3LYP-D4's structures and vibrations of the lowest forms that a learned potential proposed, at 25 °C. Each species' form was chosen by ωB97M-V, allowing for outer waters, and so needn't be its lowest without them, or in another method. Against 76 potentials that were measured, or follow from measured constants, ωB97M-V's values with no outer waters were 0.47 V off on average (83% of their mean size), with a mean error of +0.43. The other methods' average misses were: PBE0-D3(BJ) 0.36, r²SCAN-D4 0.27, LC-ωPBE-D3(BJ) 0.44, CCSD(T) 0.29 (on 12). Between like-charged cases that differ only in the ion or the ligand, the 104 changes were off by 29% of their measured mean size, and 99% of the 83 of 0.2 V or more had the right sign. Within one oxidation state, the 46 changes were off by 18% of their measured mean size, and 100% of the 35 of 0.2 V or more had the right sign. The check of ωB97M-V, whose marks were 0.3 V, 50% and 85%, was missed."], "members": [{"member": "V", "note": "[V(OH)(H₂O)₅]²⁺ + H⁺ + e⁻ ⇌ [V(H₂O)₆]²⁺.", "ωB97M-V": 0.3, "PBE0-D3(BJ)": 0.25, "r²SCAN-D4": -0.08, "LC-ωPBE-D3(BJ)": 0.37}, {"member": "Cr", "note": "[Cr(OH)(H₂O)₅]²⁺ + H⁺ + e⁻ ⇌ [Cr(H₂O)₆]²⁺.", "ωB97M-V": 0.22, "PBE0-D3(BJ)": 0.18, "r²SCAN-D4": -0.41, "LC-ωPBE-D3(BJ)": 0.28}, {"member": "Mn", "note": "[Mn(OH)(H₂O)₅]²⁺ + H⁺ + e⁻ ⇌ [Mn(H₂O)₆]²⁺. Its record lists a doubt.", "ωB97M-V": 1.79, "PBE0-D3(BJ)": 1.71, "r²SCAN-D4": 1.13, "LC-ωPBE-D3(BJ)": 1.76}, {"member": "Fe", "note": "[Fe(OH)(H₂O)₅]²⁺ + H⁺ + e⁻ ⇌ [Fe(H₂O)₆]²⁺.", "ωB97M-V": 1.44, "PBE0-D3(BJ)": 1.29, "r²SCAN-D4": 0.69, "LC-ωPBE-D3(BJ)": 1.55}, {"member": "Co", "note": "[Co(OH)(H₂O)₅]²⁺ + H⁺ + e⁻ ⇌ [Co(H₂O)₆]²⁺.", "ωB97M-V": 2.46, "PBE0-D3(BJ)": 2.62, "r²SCAN-D4": 1.67, "LC-ωPBE-D3(BJ)": 2.45}, {"member": "Ni", "note": "[Ni(OH)(H₂O)₅]²⁺ + H⁺ + e⁻ ⇌ [Ni(H₂O)₆]²⁺. For [Ni(OH)(H₂O)₅]²⁺: Its OH has a spin population of 1.0 in ωB97M-V, and so is largely a radical. The centre's oxidation state is only formal. Its record lists a doubt.", "ωB97M-V": 2.82, "PBE0-D3(BJ)": 2.72, "r²SCAN-D4": 2.3, "LC-ωPBE-D3(BJ)": 2.79}, {"member": "Cu", "note": "[Cu(OH)(H₂O)₅]²⁺ + H⁺ + e⁻ ⇌ [Cu(H₂O)₆]²⁺. For [Cu(OH)(H₂O)₅]²⁺: Its OH has a spin population of 1.0 in ωB97M-V, and so is largely a radical. The centre's oxidation state is only formal. Its record lists a doubt.", "ωB97M-V": 2.82, "PBE0-D3(BJ)": 2.77, "r²SCAN-D4": 2.68, "LC-ωPBE-D3(BJ)": 2.8}, {"member": "Ru", "note": "[Ru(OH)(H₂O)₅]²⁺ + H⁺ + e⁻ ⇌ [Ru(H₂O)₆]²⁺. Its record lists a doubt.", "ωB97M-V": 0.71, "PBE0-D3(BJ)": 0.47, "r²SCAN-D4": 0.07, "LC-ωPBE-D3(BJ)": 0.57}], "agreement": {"margin": 0.05, "all methods": {"on_each_member's_sign": {"agree": 6, "disagree": 2}, "on_each_pair's_order": {"agree": 27, "disagree": 0, "too_close_to_tell": 1}}, "PBE0-D3(BJ) against ωB97M-V": {"on_each_member's_sign": {"agree": 8, "disagree": 0}, "on_each_pair's_order": {"agree": 27, "disagree": 0, "too_close_to_tell": 1}, "mean_difference": -0.0687, "mean_absolute_difference_as_percent_of_the_mean_size": 6.9, "mean_absolute_difference_in_changes_between_members_as_percent_of_their_mean_size": 9.7}, "r²SCAN-D4 against ωB97M-V": {"on_each_member's_sign": {"agree": 6, "disagree": 2}, "on_each_pair's_order": {"agree": 27, "disagree": 0, "too_close_to_tell": 1}, "mean_difference": -0.564, "mean_absolute_difference_as_percent_of_the_mean_size": 35.9, "mean_absolute_difference_in_changes_between_members_as_percent_of_their_mean_size": 18.8}, "LC-ωPBE-D3(BJ) against ωB97M-V": {"on_each_member's_sign": {"agree": 8, "disagree": 0}, "on_each_pair's_order": {"agree": 27, "disagree": 0, "too_close_to_tell": 1}, "mean_difference": 0.00125, "mean_absolute_difference_as_percent_of_the_mean_size": 3.7, "mean_absolute_difference_in_changes_between_members_as_percent_of_their_mean_size": 7.0}}}]}